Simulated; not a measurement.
{"formula": "Ca4GdO(BO3)3", "space_group": "Cm", "property": "the elastic constants, and the bulk, shear and Young's moduli", "method": {"name": "small strains, starting from the crystal as relaxed in BLYP", "program": "our DFT code", "run_in": "BLYP", "as_run": ["Our DFT code strained the relaxed crystal, in BLYP."], "in_general": "The cell is strained slightly along each independent direction, its atoms are relaxed, and the elastic constants are read from the stresses, in the ground state's own method and magnetic order. The moduli are Hill's means for a dense polycrystal at 0 K. They say how a perfect crystal gives at first, and nothing of when it yields or breaks. Our DFT code, VASP or ABINIT gives the forces and stresses, and our own scripts fit the constants to them. Outside our DFT code they also relax the atoms, and they correct VASP's stress for its cutoff."}, "notes": ["Our DFT code strained the relaxed crystal, in BLYP."], "values": {"bulk_modulus_in_GPa": 93, "shear_modulus_in_GPa": 43, "Young's_modulus_in_GPa": 111}, "structure": {"cell": {"a": 8.208, "b": 16.315, "c": 3.608, "beta": 101.26}, "sites": [["Ca", "4b", 0, 0.1133, 0], ["Ca", "4b", 0.1224, 0.3191, 0.3323], ["Gd", "2a", 0.36, 0, 0.6778], ["B", "2a", 0.7346, 0, 0.3747], ["B", "4b", 0.3056, 0.1957, 0.7509], ["O", "2a", 0.1869, 0, 0.0963], ["O", "2a", 0.5612, 0, 0.2843], ["O", "4b", 0.1498, 0.173, 0.5543], ["O", "4b", 0.3194, 0.4261, 0.4195], ["O", "4b", 0.3225, 0.2706, 0.9353], ["O", "4b", 0.4424, 0.1441, 0.7574]], "relaxed_in": "BLYP", "starting_structure": "a measured one from the Crystallography Open Database"}, "notes_on_the_results": {"notes": ["Elastic constants in GPa (atoms relaxed under strains of about 1%, x along a and y in the plane of a and b): C₁₁ = 156, C₁₂ = 57.5, C₁₃ = 67.9, C₂₂ = 160, C₂₃ = 58.7, C₃₃ = 151, C₄₄ = 31.4, C₅₅ = 42.3, C₆₆ = 49.0, C₁₅ = 3.8, C₂₅ = 1.5, C₃₅ = 4.3, C₄₆ = 4.6.", "A polycrystal, by Hill's mean: bulk modulus 92.5 GPa, shear modulus 42.5 GPa, Young's modulus 111 GPa, Poisson's ratio 0.30."]}, "run_times": {"this_calculation": ["Our DFT code, BLYP relaxation in a fixed cell for the elastic constants, 9 runs (36 atoms, 45 k-points, spin-polarised): from 24 s (2 steps) to 2.6 min (7 steps) on 16 vCPUs, summing to 16 min."]}}